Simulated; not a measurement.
{"material": "Y(0001) on ScN(001) (rock salt structure)", "family": "metal films on covalent crystals", "design": {"metal": "Y(0001)", "substrate": "ScN(001)"}, "interface": "Y(0001) on ScN(001) (rock salt structure)", "metal_structure": "hcp", "model": "A clean film on a clean face, at 0 K. It is strained to a common cell with at least six of its atoms to a layer, and never to a smaller one or a multiple of that, even where the two lattices match, so it usually meets the face at many different sites. The work of adhesion is the work to part them, or twice the metal's surface energy if that is less. The contact angle follows from it by the Young–Dupré equation.", "method": "r²SCAN+rVV10 with PAW at 450 eV, in the DFT code. The learned potential PET-MAD searched for the face's reconstruction and the film's placing, and DFT relaxed the lowest that it found, with the ceramic's lower half held and the film's outer layers rigid. There is no dipole correction. Each material's crystal and surface energy, and an insulator's band edges, were calculated once beforehand, and aren't among this design's timed runs.", "check_against_measurements": {"summary": "This method failed its check. The work of adhesion was compared with published wetting, mostly read at second hand. Nearly all is of liquid drops, whose works were divided by 0.78, the median ratio of the liquids' measured tensions to the calculated surface energies. On 27 pairs, changes were 0.65 J/m² off, where 0.45 was allowed and predicting none gives 0.61, and the values were 0.7 J/m² too high on average, perhaps because the measured faces were oxidised. Changes of metal on one crystal were 0.44 off, against 0.70, and changes of crystal 0.92, against 0.36. The angle was not scored, and the height and the barrier are unchecked. Only six of the listed crystals were compared, and no film of Sb, Bi or a compound.", "properties": {}}, "warnings": ["A barrier below about 1 eV may be no barrier at all, since r²SCAN's Fermi level stops near its own conduction edge, which lies up to 0.8 eV below HSE06's."], "caution": "Some of these results are doubtful; see the notes after them.", "work_of_adhesion_J_per_m2": 1.76, "work_to_part_J_per_m2": 1.76, "work_to_part_before_sides_relax_J_per_m2": 2.23, "work_to_part_by_PET_MAD_J_per_m2": 1.49, "given_back_as_sides_relax_J_per_m2": {"film": 0.13, "ceramic": 0.34}, "contact_angle_degrees": 63, "metal_surface_energy_J_per_m2": 1.21, "ceramic_surface_energy_mean_of_both_faces_J_per_m2": 1.58, "first_layer_above_highest_ceramic_atom_angstrom": 2.35, "first_layer_to_nearest_ceramic_atom": {"Y–Sc": {"least_angstrom": 3.09, "mean_angstrom": 3.21, "film_atoms": 7, "film_atoms_near_the_least": 7, "near_means_within_angstrom": 0.35}, "Y–N": {"least_angstrom": 2.37, "mean_angstrom": 2.49, "film_atoms": 7, "film_atoms_near_the_least": 6, "near_means_within_angstrom": 0.35}}, "in_the_top_angstrom_of_a_cell_of_the_bare_face": "1 N and 1 Sc", "area_angstrom2": 80.6, "film_principal_strains": [-0.0003, -0.0106], "angle_as_laid_between_film_shortest_in_plane_bond_and_face_shortest_repeat_degrees": 0.0, "k_mesh": [4, 2, 1], "electron_barrier_with_HSE06_edges_eV": -0.49, "ceramic_HSE06_gap_on_its_mesh_eV": 0.91, "barrier_range_over_the_middle_atoms_eV": 0.5, "barrier_definition": "The bulk's HSE06 conduction edge, lined up on the electrostatic potential at the slab's middle atoms, less the slab's r²SCAN+rVV10 Fermi level. The range is the span of those atoms' line-ups. That span is between single sites of a thin, relaxed slab, and isn't the mean's error. In 173 test designs the innermost atoms alone moved the mean by at most about 0.25 eV.", "bulk_HSE06_and_r2SCAN_edges_seconds_on_16_CPUs": 4, "crystals": ["ScN is indexed in Fm-3m, with a = 4.489 Å, as DFT relaxed it. It started from the Crystallography Open Database's entry 1539297, which PET-MAD relaxed first."], "structure_relaxed_by_PET_MAD": {"cell_angstrom": [[-6.349, 0.0, 0.0], [-3.174, -12.697, 0.0], [0.0, 0.0, 28.809]], "elements": ["Sc", "Sc", "Sc", "Sc", "Sc", "Sc", "Sc", "Sc", "N", "N", "N", "N", "N", "N", "N", "N", "Sc", "Sc", "Sc", "Sc", "Sc", "Sc", "Sc", "Sc", "N", "N", "N", "N", "N", "N", "N", "N", "Sc", "Sc", "Sc", "Sc", "Sc", "Sc", "Sc", "Sc", "N", "N", "N", "N", "N", "N", "N", "N", "Sc", "Sc", "Sc", "Sc", "Sc", "Sc", "Sc", "Sc", "N", "N", "N", "N", "N", "N", "N", "N", "Y", "Y", "Y", "Y", "Y", "Y", "Y", "Y", "Y", "Y", "Y", "Y", "Y", "Y", "Y", "Y", "Y", "Y", "Y", "Y", "Y", "Y", "Y", "Y", "Y", "Y", "Y", "Y"], "positions_angstrom": [[-4.761, -7.936, 5.506], [-4.761, -4.762, 5.506], [-4.761, -1.587, 5.506], [-7.936, -7.936, 5.506], [-1.587, -4.762, 5.506], [-1.587, -1.587, 5.506], [-4.761, -11.11, 5.506], [-7.936, -11.11, 5.506], [-6.349, -9.523, 5.5], [-6.349, -6.348, 5.5], [-6.349, -3.174, 5.5], [-3.174, -9.523, 5.5], [-3.174, -6.348, 5.5], [-3.174, -3.174, 5.5], [-6.349, -12.697, 5.5], [-3.174, -12.697, 5.5], [-6.349, -9.523, 7.69], [-6.349, -6.349, 7.69], [-6.349, -3.174, 7.69], [-3.174, -9.523, 7.69], [-3.174, -6.349, 7.69], [-3.174, -3.174, 7.69], [-3.174, 0.0, 7.69], [0.0, 0.0, 7.69], [-4.762, -7.936, 7.69], [-4.762, -4.762, 7.69], [-4.762, -1.587, 7.69], [-7.936, -7.936, 7.69], [-1.587, -4.762, 7.69], [-1.587, -1.587, 7.69], [-4.762, -11.11, 7.69], [-7.936, -11.11, 7.69], [-4.762, -7.933, 9.899], [-4.76, -4.754, 9.92], [-4.76, -1.583, 9.92], [-7.934, -7.937, 9.905], [-1.586, -4.764, 9.92], [-1.586, -1.594, 9.919], [-4.762, -11.111, 9.897], [-7.934, -11.106, 9.903], [-6.342, -9.522, 9.938], [-6.345, -6.346, 9.954], [-6.348, -3.173, 9.967], [-3.181, -9.522, 9.94], [-3.176, -6.348, 9.956], [-3.174, -3.174, 9.967], [-3.171, -0.0, 9.952], [-0.002, 0.001, 9.954], [-6.339, -9.523, 12.08], [-6.339, -6.361, 12.092], [-6.345, -3.167, 12.115], [-3.182, -9.523, 12.072], [-3.178, -6.369, 12.092], [-3.17, -3.177, 12.114], [-3.163, 0.015, 12.09], [-6.354, 0.022, 12.089], [-4.764, -7.918, 12.254], [-4.763, -4.719, 12.266], [-4.763, -1.526, 12.276], [-7.935, -7.966, 12.224], [-1.588, -4.817, 12.278], [-1.589, -1.625, 12.263], [-4.764, -11.126, 12.254], [-7.936, -11.077, 12.222], [-11.122, -4.394, 14.684], [-7.955, -1.948, 14.684], [-11.123, -0.792, 14.713], [-11.155, -7.834, 14.659], [-14.298, -5.543, 14.718], [-11.157, -11.208, 14.661], [-14.305, -9.496, 14.796], [-12.208, -5.922, 17.599], [-9.041, -3.986, 17.587], [-12.214, -2.311, 17.58], [-12.199, -9.499, 17.621], [-9.032, -7.654, 17.545], [-9.038, -0.38, 17.597], [-15.377, -11.34, 17.542], [-11.136, -4.054, 20.467], [-7.962, -2.24, 20.467], [-11.136, -0.426, 20.467], [-11.136, -7.682, 20.467], [-14.311, -5.868, 20.467], [-11.136, -11.31, 20.467], [-14.311, -9.496, 20.467], [-12.194, -5.868, 23.309], [-9.02, -4.054, 23.309], [-12.194, -2.24, 23.309], [-12.194, -9.496, 23.309], [-9.02, -7.682, 23.309], [-9.02, -0.426, 23.309], [-15.369, -11.31, 23.309]]}, "structure_relaxed_by_DFT": {"cell_angstrom": [[-6.349, 0.0, 0.0], [-3.174, -12.697, 0.0], [0.0, 0.0, 28.809]], "elements": ["Sc", "Sc", "Sc", "Sc", "Sc", "Sc", "Sc", "Sc", "N", "N", "N", "N", "N", "N", "N", "N", "Sc", "Sc", "Sc", "Sc", "Sc", "Sc", "Sc", "Sc", "N", "N", "N", "N", "N", "N", "N", "N", "Sc", "Sc", "Sc", "Sc", "Sc", "Sc", "Sc", "Sc", "N", "N", "N", "N", "N", "N", "N", "N", "Sc", "Sc", "Sc", "Sc", "Sc", "Sc", "Sc", "Sc", "N", "N", "N", "N", "N", "N", "N", "N", "Y", "Y", "Y", "Y", "Y", "Y", "Y", "Y", "Y", "Y", "Y", "Y", "Y", "Y", "Y", "Y", "Y", "Y", "Y", "Y", "Y", "Y", "Y", "Y", "Y", "Y", "Y", "Y"], "positions_angstrom": [[-4.761, -7.936, 5.506], [-4.761, -4.762, 5.506], [-4.761, -1.587, 5.506], [-7.936, -7.936, 5.506], [-1.587, -4.762, 5.506], [-1.587, -1.587, 5.506], [-4.761, -11.11, 5.506], [-7.936, -11.11, 5.506], [-6.349, -9.523, 5.5], [-6.349, -6.348, 5.5], [-6.349, -3.174, 5.5], [-3.174, -9.523, 5.5], [-3.174, -6.348, 5.5], [-3.174, -3.174, 5.5], [-6.349, -12.697, 5.5], [-3.174, -12.697, 5.5], [-6.349, -9.523, 7.69], [-6.349, -6.349, 7.69], [-6.349, -3.174, 7.69], [-3.174, -9.523, 7.69], [-3.174, -6.349, 7.69], [-3.174, -3.174, 7.69], [-3.174, 0.0, 7.69], [0.0, 0.0, 7.69], [-4.762, -7.936, 7.69], [-4.762, -4.762, 7.69], [-4.762, -1.587, 7.69], [-7.936, -7.936, 7.69], [-1.587, -4.762, 7.69], [-1.587, -1.587, 7.69], [-4.762, -11.11, 7.69], [-7.936, -11.11, 7.69], [-4.757, -7.932, 9.9], [-4.754, -4.758, 9.92], [-4.757, -1.585, 9.912], [-7.933, -7.935, 9.9], [-1.582, -4.763, 9.914], [-1.58, -1.59, 9.919], [-4.757, -11.112, 9.899], [-7.933, -11.11, 9.899], [-6.343, -9.522, 9.944], [-6.346, -6.346, 9.962], [-6.343, -3.173, 9.976], [-3.175, -9.522, 9.948], [-3.168, -6.349, 9.964], [-3.169, -3.175, 9.975], [-3.171, -0.002, 9.96], [0.005, 0.001, 9.963], [-6.344, -9.523, 12.066], [-6.336, -6.365, 12.092], [-6.332, -3.167, 12.115], [-3.176, -9.524, 12.073], [-3.167, -6.376, 12.103], [-3.157, -3.178, 12.114], [-3.162, 0.018, 12.089], [-6.342, 0.029, 12.101], [-4.759, -7.921, 12.247], [-4.752, -4.728, 12.282], [-4.753, -1.539, 12.32], [-7.923, -7.968, 12.266], [-1.579, -4.807, 12.32], [-1.578, -1.617, 12.28], [-4.76, -11.121, 12.248], [-7.922, -11.08, 12.256], [-11.092, -4.369, 14.662], [-7.92, -1.956, 14.661], [-11.1, -0.762, 14.695], [-11.136, -7.824, 14.616], [-14.274, -5.552, 14.694], [-11.143, -11.203, 14.612], [-14.306, -9.48, 14.734], [-12.271, -5.928, 17.601], [-9.122, -3.978, 17.586], [-12.292, -2.326, 17.585], [-12.255, -9.501, 17.616], [-9.092, -7.647, 17.55], [-9.097, -0.378, 17.601], [-15.439, -11.347, 17.546], [-11.164, -4.06, 20.444], [-7.99, -2.246, 20.444], [-11.164, -0.432, 20.444], [-11.164, -7.687, 20.444], [-14.339, -5.873, 20.444], [-11.164, -11.315, 20.444], [-14.339, -9.501, 20.444], [-12.222, -5.873, 23.286], [-9.048, -4.06, 23.286], [-12.222, -2.246, 23.286], [-12.222, -9.501, 23.286], [-9.048, -7.687, 23.286], [-9.048, -0.432, 23.286], [-15.397, -11.315, 23.286]]}, "notes_on_the_results": {"known_limit": "The size of a negative barrier is unsure. Such a value says only that this method finds no barrier, with r²SCAN+rVV10's Fermi level above even HSE06's bulk conduction edge. Electrons can then enter the ceramic and bend its bands over 1 to 3 nm, so the value depends on the depth at which it's read, which here is the middle of a thin slab. On TiO₂ and titanates, and less so on NaTaO₃ and WO₃, a negative value may come more from the line-up than from bending, as it depends on which atoms place the edge. Which atoms place the edge correctly wasn't established.", "warnings": ["With so narrow a gap in HSE06, the slab probably has next to none in r²SCAN, so the barrier means little."]}, "run_times": ["search of a film's placings with PET-MAD (92 atoms): 64 s on 16 vCPUs (AMD EPYC).", "r²SCAN+rVV10 relaxation of a slab, 5 runs (28 to 92 atoms): 45 to 328 s each on 16 vCPUs (Intel Xeon).", "r²SCAN+rVV10 levels of a slab (92 atoms): 47 s on 16 vCPUs (Intel Xeon)."]}